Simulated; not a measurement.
{"formula": "Ni3Cr2Ti(PO4)6", "space_group": "R3", "property": "Bader charges", "method": {"name": "r²SCAN+U (U = 2.4 eV on Ni, 1 eV on Cr and 1.4 eV on Ti), with Bader's analysis of the density", "program": "our DFT code", "known_error": "In our tests on over 100 crystals, our DFT code's and VASP's mean charges of an element differed by 0.01 e in the median, and by about 0.3 e at most, in perchlorates, where our DFT code's match a calculation with all the electrons."}, "notes": ["Sites are numbered by element in the order of the structure's list, and are given only where an element's atoms differ by 0.05 e or more.", "A Bader charge is not an oxidation state: in a salt it's usually smaller, and in an alloy it also counts how the atoms share the space.", "Our own script averages the atoms' charges, and gives any maximum of the density on a bond between two like atoms of a non-metal or metalloid to those atoms.", "Electrons between the atoms, as in an electride, count as an atom's unless the density has a maximum there.", "The remaining notes are on the crystal's structure and ground state.", "r²SCAN+U can choose the wrong magnetic order, or give one to a crystal that really has none."], "caution": "The crystal's structure or ground state is in some doubt; see the notes after the results.", "structure": {"cell": {"a": 8.531, "c": 19.931}, "sites": [["Ni", "3a", 0, 0, 0], ["Ni", "3a", 0, 0, 0.2168], ["Ni", "3a", 0, 0, 0.501], ["Cr", "3a", 0, 0, 0.36], ["Cr", "3a", 0, 0, 0.8578], ["Ti", "3a", 0, 0, 0.7112], ["P", "9b", 0.0006, 0.7019, 0.1078], ["P", "9b", 0.0345, 0.3652, 0.2728], ["O", "9b", 0.0094, 0.8365, 0.7852], ["O", "9b", 0.0023, 0.1753, 0.2909], ["O", "9b", 0.0073, 0.8008, 0.1715], ["O", "9b", 0.0176, 0.1991, 0.6673], ["O", "9b", 0.1516, 0.4467, 0.2117], ["O", "9b", 0.1401, 0.6807, 0.7127], ["O", "9b", 0.1608, 0.6668, 0.0959], ["O", "9b", 0.1686, 0.4838, 0.5929]], "relaxed_in": "r²SCAN+U (U = 2.4 eV on Ni, 1 eV on Cr and 1.4 eV on Ti)", "starting_structure": "a calculated one from the Materials Project"}, "values": {"mean_charges_e": {"Ni": 1.52, "Cr": 2.01, "Ti": 2.46, "P": 3.9, "O": -1.43}, "charges_of_unlike_sites_e": {"O1": -1.45, "O2": -1.46, "O3": -1.39, "O4": -1.42, "O5": -1.41, "O6": -1.45, "O7": -1.44, "O8": -1.46}, "mean_basin_volumes_Å3": {"Ni": 8.3, "Cr": 8.5, "Ti": 6.8, "P": 2.8, "O": 14.5}}, "ground_state": {"method": "r²SCAN+U", "program": "our DFT code", "energy_above_hull_meV_per_atom": 120, "magnetic_order": "ferrimagnetic", "kind_of_order_is_decided_in_this_method": false}, "notes_on_the_results": {"notes": ["The remaining notes are on the crystal's structure and ground state.", "The magnetic order is undecided, since the lowest states are too close to rank with confidence.", "The ground state's Fermi level lies about 0.2 eV below a gap of about 2.2 eV, with 2 holes between them for every 36 atoms.", "The crystal comes out as a metal with its U, which suits insulators: a U favours moments, and an order of charges or orbitals that would open a gap can be missed."]}, "run_times": {"this_property": ["Our DFT code, r²SCAN+U single point with Bader charges (36 atoms, 6×6×6 k-mesh, spin-polarised): 4.9 min on 16 vCPUs (Intel Xeon)."]}}